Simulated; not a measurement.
{"formula": "Cs2NpS2Cl2", "space_group": "I4/mmm", "property": "magnetic ground state among collinear orders", "method": {"name": "r²SCAN+rVV10", "program": "dft", "known_error": "On compounds of Ce, Yb and the actinides in our tests, it told rightly whether a magnet has a net moment or is an antiferromagnet in 29 of 41, and gave moments to 30 of 43 that have no magnetic order."}, "notes": ["The moments are spins alone, and a site's is that within a sphere whose radius is about 0.4 of its atom's shortest bond.", "The values with spin–orbit coupling rest on a further run, with no atom moved and the spins started along c. All the others leave it out. A small change in an actinide's spin doesn't show that the coupling matters little.", "A partly filled 5f shell has several states in r²SCAN, and a calculation can end in one that is up to 0.1 eV per atom above the lowest, with another gap and another ranking of the magnetic orders.", "The moments on neptunium are the spins alone, without the orbital moment, which opposes the spin and is usually as large or larger. The real moments on neptunium, and their order, may be quite different, or they may vanish.", "r²SCAN puts the filled 5f levels of neptunium too high and the empty ones too low, so the real gap may be much wider than r²SCAN's."], "caution": "Some of these results are doubtful; see the notes after them.", "values": {"magnetic_order": "antiferromagnetic", "kind_of_order_is_decided_in_this_method": false, "net_moment_μB_per_formula_unit": 0.0, "site_moments_μB": {"Np": [2.9, -2.9], "S": [0.06, -0.06, 0.0]}, "with_spin_orbit": {"sizes_of_spin_moments_μB": {"Np": 2.73}}, "without_it_on_the_same_k_points": {"sizes_of_spin_moments_μB": {"Np": 2.9}}, "list_of_orders": [{"order": "the ground state's order (spins opposed in half of the Np–Np pairs at 5.24 Å and half at 9.52 Å)", "energy_meV_per_magnetic_atom": -407}, {"order": "spins opposed in all of the Np–Np pairs at 5.24 Å and half at 9.52 Å", "energy_meV_per_magnetic_atom": -259}, {"order": "spins opposed in none of the Np–Np pairs at 5.24 Å and all at 9.52 Å", "energy_meV_per_magnetic_atom": 0.0}, {"order": "parallel spins", "energy_meV_per_magnetic_atom": 0}]}, "structure": {"cell": {"a": 5.261, "c": 17.358}, "sites": [["Cs", "4e", 0, 0, 0.358], ["Np", "2a", 0, 0, 0], ["S", "4c", 0, 0.5, 0], ["Cl", "4e", 0, 0, 0.1574]], "relaxed_in": "r²SCAN+rVV10", "starting_structure": "a calculated one from the Alexandria database"}, "ground_state": {"method": "r²SCAN+rVV10", "program": "dft", "energy_above_hull_meV_per_atom": 53}, "notes_on_the_results": {"notes": ["By their coarse meshes of k-points, the list's energies can be several meV off.", "The magnetic order is undecided, since the states that were compared may fill their orbitals differently. The values are for the one that ends lowest. Spins are opposed in half of the Np–Np pairs at 5.26 Å and in all at 7.44 Å. The spins form alternating (101) layers, 5.0 Å apart. The pairs that S bridges at over 140° are Np–S–Np at 5.26 Å (180°), half opposed.", "This is the lowest state found from seven collinear starts. The list's distances and energies, per Np, are from rougher runs with fewer k-points, on the structure to which parallel spins first relaxed. With the two compared states relaxed and with the full k-points, this state lies 404 meV per Np below parallel spins. The list leaves out the state without moments, which lies at +1764. In the list, the states at 0.0 and 0 are metals.", "The starting structure's symmetry leaves electrons in a partly filled degenerate level, which this order's lower symmetry splits. Parallel spins weren't found with it split alike, so the difference between the two isn't a coupling of spins alone.", "Spin–orbit coupling, which the search of orders leaves out, splits an f shell's levels by itself, so the real crystal may gain nothing by distorting."]}}